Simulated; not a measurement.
{"formula": "Mg2AsN3", "space_group": "Cmc2_1", "property": "point defect", "of": {"defect": "interstitial As"}, "method": {"name": "HSE06 supercell at one k-point, with the atoms held where r²SCAN left them after a search in PBEsol, and corrected for its size", "program": "VASP 6.6.1, with our DFT code for the band gap and the permittivities, and pydefect 0.10.1 for the correction"}, "notes": ["Charges from +5 to −3 were calculated, in a supercell of 72 atoms whose images lie 9.9 Å apart. There, at one mean-value k-point, away from Γ, VASP relaxed 30 defect structures with PBEsol, and then, with r²SCAN, the best at each charge that the defect held. A relaxation stops, often at its first step in the second functional, once it is predicted to gain under 4 meV more in the first or 8 meV in the second, and that gain is counted. One that runs out of steps may have up to 50 meV left. The size correction (after Kumagai and Oba) uses a static permittivity of 7.6 to 10.5 by axis.", "Only its likeliest places were calculated, so a lower one may have been missed. Only the nearest neighbours are listed, so longer bonds may be left out.", "The remaining notes are on the crystal's structure and ground state.", "The gap in r²SCAN is typically 20 to 30% too narrow, by our tests."], "caution": "Some of these results are doubtful; see the notes after them.", "values": {"host_band_gap_eV": 4.1, "stable_charges": [3, 1, -1], "further_charges_may_be_stable": true, "transition_levels": [{"charges": "+3/+1", "above_valence_band_eV": 1.63, "below_conduction_band_eV": 2.47}, {"charges": "+1/-1", "above_valence_band_eV": 2.65, "below_conduction_band_eV": 1.45}]}, "structure": {"cell": {"a": 9.93, "b": 5.745, "c": 5.036}, "sites": [["Mg", "8b", 0.1661, 0.163, 0], ["As", "4a", 0, 0.3334, 0.5005], ["N", "4a", 0, 0.3675, 0.8674], ["N", "8b", 0.1494, 0.1884, 0.4138]], "relaxed_in": "r²SCAN", "starting_structure": "a calculated one, made by putting other elements into a structure from the Materials Project or the Crystallography Open Database and relaxing it with the learned potential PET-OMat"}, "ground_state": {"method": "r²SCAN", "program": "our DFT code", "energy_above_hull_meV_per_atom": 0, "magnetic_order": "none"}, "notes_on_the_results": {"notes": ["VASP then ran HSE06 on eight of the defect's structures and on the perfect cell, with the atoms held. Those are the states that were stable in r²SCAN or might become so, and the hybrid hasn't tested any other charge. The valence-band top is the perfect cell's highest level, moved by r²SCAN's step from its k-point to the true top, and the gap of 4.1 eV is HSE06's by our DFT code.", "As the Fermi level rises through the gap, the defect's charge goes from +3 to +1, then −1. (+3/+1) lies 1.63 eV above the valence-band top and 2.47 eV below the conduction-band bottom. It takes more than one electron at once, but there the charge +2 lies 0.06 eV higher, so near that a negative U isn't shown. (+1/−1) lies 2.65 eV above the valence-band top and 1.45 eV below the conduction-band bottom. It takes more than one electron at once (negative U), and there the charge 0 lies 0.41 eV higher.", "Counting from the valence-band top, the study from r²SCAN's energies, in the same gap, has (+3/+1) at 1.70 eV; (+1/−1) at 2.57 eV.", "At a charge of +3, it has 3 N at 1.93 Å, and one Mg atom has moved 0.9 Å away from it. At a charge of +1, it has 2 N at 1.91 to 1.99 Å and 1 Mg at 2.32 Å, and 2 Mg atoms have moved 0.7 to 0.9 Å away from it. At a charge of −1, it has 1 N at 1.79 Å, and one N atom has moved 1.4 Å away from it.", "HSE06 often makes so wide a gap too narrow, by a few tenths of an eV or, in the widest, by over 2 eV, so levels may lie further from one edge or both than is given, and one just inside the true gap may be missed."], "on_the_method": {"known_error": "This sort of defect wasn't checked systematically, but donors' levels deeper than 0.1 eV were 0.3 eV from measured ones on average, and anion vacancies' 0.5 eV."}}, "run_times": {"this_property": ["Our DFT code, r²SCAN single point (12 atoms, 72 k-points): 6 s on 4 vCPUs (Intel Xeon 6975P-C).", "Our DFT code, HSE06 single point with band energies (12 atoms, 36 k-points, bands at 3 k-points): 38 s on 16 vCPUs (Intel Xeon).", "Our DFT code, r²SCAN single point with band energies (12 atoms, 126 k-points, bands at 4 k-points): 8 s on 4 vCPUs (AMD EPYC 9R14).", "Our DFT code, r²SCAN DFPT Γ-point phonons, permittivity and Born charges with their ground state (12 atoms, 72 k-points, further k-points of its own for the field's response): 28 s on 16 vCPUs (AMD EPYC).", "pydefect, finite-size charge corrections, 43 runs: 2 to 3 s each on 4 vCPUs, summing to 91 s.", "Its runs, timed or not, include those on the perfect crystal, and the semilocal search for the defect's structures."]}}